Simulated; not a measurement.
{"formula": "Th2N2S", "space_group": "P-3m1", "property": "band gap under pressure", "method": {"name": "r²SCAN, from cells of slightly less and more volume with the shape and atoms relaxed, at 0 K", "program": "dft", "known_error": "In our tests of r²SCAN on nine mostly stiff crystals without moments, the gap's dE/d ln V was on average 1.0 eV from the measured one and its dE/dP 7 meV per GPa, though a soft crystal's error per GPa can be many times that."}, "notes": ["The slopes leave out spin–orbit coupling, which can change them.", "The remaining notes are on the crystal's structure and ground state.", "The gap in r²SCAN is typically 20 to 30% too narrow, by our tests."], "caution": "Some of these results are doubtful; see the notes after them.", "structure": {"cell": {"a": 4.017, "c": 6.953}, "sites": [["Th", "2d", "1/3", "2/3", 0.2887], ["N", "2d", "1/3", "2/3", 0.6304], ["S", "1a", 0, 0, 0]], "relaxed_in": "r²SCAN", "starting_structure": "a calculated one from the Materials Project"}, "values": {"gap_slope_with_pressure_meV_per_GPa": -8.0, "gap_slope_with_log_volume_eV": 1.03, "least_direct_gap_slope_with_log_volume_eV": 0.92, "hydrostatic_bulk_modulus_GPa": 128}, "ground_state": {"method": "r²SCAN", "program": "dft", "energy_above_hull_meV_per_atom": 0, "band_gap_eV": 1.73, "band_gap_with_spin_orbit_eV": 1.68, "magnetic_order": "none"}, "notes_on_the_results": {"notes": ["With 2% less and more volume (steps of 0.02 in ln V), and the shape and atoms relaxed, the pressure changes by +2.67 and −2.46 GPa, which is a bulk modulus of 128 GPa. Each 1% of volume changes a by 0.28% and c by 0.45%.", "The r²SCAN gap changes by −22 meV when squeezed and by +19 meV when stretched, so dE/d ln V is 1.03 eV and dE/dP is −8.0 meV per GPa.", "The least direct gap changes by −20 meV when squeezed and by +17 meV when stretched, so its dE/d ln V is 0.92 eV and its dE/dP is −7.2 meV per GPa.", "A slope of under 1 eV in the volume is within the method's error, so even its sign is unsure."]}, "run_times": {"this_property": ["r²SCAN relaxation in a fixed cell, 7 runs (5 atoms, 450 k-points): from 10 s to 19 s (both of those: 4 steps) on 4 vCPUs (AMD EPYC), summing to 84 s.", "r²SCAN single point with band energies, 3 runs (5 atoms, 144 k-points): from 9 s (bands at 52 k-points) to 9 s (bands at 47 k-points) on 4 vCPUs (AMD EPYC), summing to 27 s.", "Together these used 7.4 vCPU-minutes."]}}